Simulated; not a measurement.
{"material": "GaN with Sc on 50% of the cation sites, stress-free", "series": ["GaN with n Sc on cation sites, in a cell of 48 formula units, stress-free: the number n changes", "GaN with 24 X on cation sites, in a cell of 48 formula units, stress-free: the element X changes", "GaN with 24 Sc on cation sites, in a cell of 48 formula units, stress-free: the dopants' arrangement changes"], "method": "Plane-wave PAW DFT in our DFT code, with static nuclei, in a neutral periodic cell of 48 formula units, Ga24Sc24N48. Structures were searched with the learned potential PET-MAD, which also proposed the steps, and relaxed on r²SCAN+rVV10's forces at the k-point (¼, ¼, ¼). Values in r²SCAN, PBEsol and LDA are each relaxed again in that functional, on its own lattice, and HSE06's are single points on the r²SCAN+rVV10 structures. Energies, gaps and charges are taken on four k-points that include Γ, after a search for lower electronic states, which also tries spin in the main method, and in the others if the gap is narrow. A gap is between the last filled and the first empty level there, a defect's included. The smooth cutoff is centred at 570 eV, or 510 eV in HSE06. The cell's size and c/a are free, and it keeps its hexagonal shape. The cations are in one fixed quasi-random arrangement. Coordinations are Hoppe's effective ones, with their weighted bond lengths. The dopants' and vacancies' sites aren't searched again in the reversed state, so it can differ in energy. Uniform reversal is a climbing elastic band on which the columns of atoms along c are held in step. The atoms are otherwise free. A barrier is its top over the starting state. That top wasn't tested for a second unstable direction, so a lower way may lie beside it. The polarisation is half the charge that a reversal moves along c, by Berry phases. Those phases, and the images' and the reversed state's energies, are at (¼, ¼, ¼). The steepest slope is the field along c at which the band's own path would run downhill throughout. Nothing is relaxed in a field, so it only estimates the intrinsic coercive field. Real films switch by nuclei and moving walls, at lower fields. The free path holds no atoms, and its barrier depends on the cell's size. It was searched with PET-MAD, on which its way between the saddles rests. The other methods have only the saddle that is highest in the main one.", "known_errors": ["The checks against measurements give mean differences, for r²SCAN+rVV10 unless another method is named. Our marks were set beforehand. A value's is in brackets, and changes between compositions or stresses have to be within 50% of their size, with 80% going the right way.", "The polarisation, against the remanent one of AlScN, AlBN, AlYN, AlGdN, GaScN and ZnMgO films: 7% off on 15 values (mark 10%); the changes are 37% off; 6 of 6 go the right way. This met our marks.", "The steepest slope of a uniform reversal's energy against its polarisation, in stress-free cells, against alloy films' coercive fields: 4.0 times as large on 9 values (mark 50%). This missed our marks. In clamped AlScN it's 6 times. Films switch by nuclei and moving walls.", "That slope's relative changes, against those of coercive fields: the changes are 39% off; 12 of 14 go the right way. This met our marks.", "Barriers have no measured values. Other dopants weren't checked, nor the effects of vacancies.", "VASP's r²SCAN+rVV10 differs by 1% on 6 barriers (of 228 meV per formula unit on average).", "In undoped crystals, on 24 barriers (of 409 meV per formula unit on average), the differences from the RPA are 3% for r²SCAN+rVV10, 4% for r²SCAN, 8% for PBEsol, 4% for LDA and 2% for HSE06.", "The free path is searched twice, the second time harder, and the lower sound one is kept. ", "Our DFT code warns that the Berry phases' mesh is coarse, but 2×2×4 k-points changed 7 polarisations by 0.2% at most.", "Another quasi-random arrangement of the dopants changed 12 uniform barriers by 4% on average, and 19 meV per formula unit at most."], "doubts": ["Some of these results are doubtful; see the notes after them."], "starting_state": {"r²SCAN+rVV10": {"a_A": 3.383, "c_A": 5.098, "c_over_a": 1.507, "mean_u": 0.3997, "least_and_most_buckling_of_a_column_A": [0.4, 0.6], "volume_per_cation_site_A3": 25.26, "by_element": {"Ga": {"coordination": 4.0, "bond_A": 1.966, "bader_charge_e": 1.64}, "Sc": {"coordination": 4.0, "bond_A": 2.087, "bader_charge_e": 1.89}, "N": {"coordination": 3.9, "bond_A": 2.018, "bader_charge_e": -1.76}}}, "gap_eV": {"r²SCAN+rVV10": 3.07, "HSE06": 3.85}}, "uniform_reversal": {"by the layered hexagonal structure": {"motion": "Each buckled layer flattens, and buckles the other way.", "barrier_meV_per_formula_unit": {"r²SCAN+rVV10": 78.8, "r²SCAN": 90.6, "PBEsol": 64.3, "LDA": 57.6, "HSE06": 87.9}, "polarisation_uC_per_cm2": {"r²SCAN+rVV10": 100.9, "r²SCAN": 103.0, "PBEsol": 101.3, "LDA": 99.6}, "steepest_slope_as_a_field_there_and_back_MV_per_cm": {"r²SCAN+rVV10": [8.5, 8.3], "r²SCAN": [9.3, 9.0], "PBEsol": [7.0, 6.9], "LDA": [6.7, 6.6]}, "reversed_state's_energy_meV_per_formula_unit": {"r²SCAN+rVV10": 1.8, "r²SCAN": 1.7, "PBEsol": 1.5, "LDA": 1.8}, "r²SCAN+rVV10": {"anions'_mean_travel_against_the_cations_A": 1.027, "effective_charge_of_an_anion_over_that_travel_e": -3.1, "images": {"charge_switched_uC_per_cm2": [0.0, 7.1, 16.4, 28.0, 43.8, 67.2, 101.8, 135.2, 158.1, 173.8, 185.4, 194.7, 201.8], "energy_meV_per_formula_unit": [0.0, 3.0, 12.0, 26.9, 47.4, 68.6, 78.1, 68.6, 47.6, 27.7, 13.4, 4.7, 1.8], "largest_force_left_eV_per_A": 0.03}}, "top": {"r²SCAN+rVV10": {"a_A": 3.521, "c_A": 4.503, "c_over_a": 1.279, "mean_u": 0.5011, "least_and_most_buckling_of_a_column_A": [-0.01, 0.0], "volume_per_cation_site_A3": 24.17, "by_element": {"Ga": {"coordination": 4.2, "bond_A": 2.022, "bader_charge_e": 1.66}, "Sc": {"coordination": 4.8, "bond_A": 2.137, "bader_charge_e": 1.89}, "N": {"coordination": 4.5, "bond_A": 2.077, "bader_charge_e": -1.78}}}, "gap_eV": {"r²SCAN+rVV10": 1.76, "HSE06": 2.55}}}}, "lowest_free_path_found": {"search": "PET-MAD relaxed 10 paths, towards 1 reversed state. The one that was kept, by its r²SCAN+rVV10 top, began as the route by the layered hexagonal structure, taken as a moving front. It has 13 high summits in PET-MAD, of which r²SCAN+rVV10 refined 1.", "barrier_meV_per_formula_unit": {"r²SCAN+rVV10": 53.7, "PBEsol": 48.7, "HSE06": 56.8}, "r²SCAN+rVV10": {"barrier_eV_per_cell": 2.58, "barrier_over_the_lowest_uniform_one": 0.68, "columns_at_the_top": {"under a fifth of the way": 5, "on their way": 13, "over four fifths of the way": 6}}, "top": {"r²SCAN+rVV10": {"a_A": 3.459, "c_A": 4.794, "c_over_a": 1.386, "mean_u": 0.5088, "least_and_most_buckling_of_a_column_A": [-0.45, 0.44], "volume_per_cation_site_A3": 24.84, "by_element": {"Ga": {"coordination": 3.9, "bond_A": 1.967, "bader_charge_e": 1.64}, "Sc": {"coordination": 4.3, "bond_A": 2.121, "bader_charge_e": 1.9}, "N": {"coordination": 4.0, "bond_A": 2.033, "bader_charge_e": -1.77}}}, "gap_eV": {"r²SCAN+rVV10": 1.98, "HSE06": 2.8}}}, "changes": {"from": "GaN, stress-free", "the barrier to uniform reversal by the layered hexagonal structure, in meV per formula unit": {"r²SCAN+rVV10": -411.4, "r²SCAN": -404.8, "PBEsol": -403.8, "LDA": -429.4, "HSE06": -401.8, "methods_agree_on_the_sign": "yes"}, "the barrier on the lowest free path found, in meV per formula unit": {"r²SCAN+rVV10": -72.5, "PBEsol": -69.8, "HSE06": -59.6, "methods_agree_on_the_sign": "yes among these, but there is no value in r²SCAN and LDA"}, "the polarisation that reverses by the layered hexagonal structure, in μC/cm²": {"r²SCAN+rVV10": -33.3, "r²SCAN": -30.5, "PBEsol": -32.4, "LDA": -37.0, "methods_agree_on_the_sign": "yes"}}, "r²SCAN+rVV10_structure_at_the_top_by_the_layered_hexagonal_structure": {"cell_A": [[10.562, 0.0, 0.0], [0.0, 12.196, 0.0], [0.0, 0.0, 9.007]], "fractional_positions": {"Ga": "0.9979 0.0066 0.9703; 0.1613 0.2464 0.9736; 0.9964 0.0038 0.4756; 0.1618 0.2498 0.4753; 0.9936 0.1752 0.7212; 0.1576 0.4146 0.7225; 0.9980 0.6653 0.2227; 0.9919 0.4963 0.4712; 0.9952 0.6598 0.7229; 0.3370 0.1706 0.2253; 0.4963 0.4141 0.2267; 0.5054 0.2512 0.4788; 0.5068 0.9185 0.2231; 0.5063 0.9223 0.7266; 0.8335 0.2504 0.9775; 0.6741 0.0008 0.4756; 0.8332 0.2504 0.4752; 0.6713 0.1677 0.7266; 0.8336 0.4156 0.7232; 0.6676 0.4966 0.9756; 0.8344 0.9109 0.2245; 0.6704 0.4971 0.4758; 0.8339 0.7447 0.4742; 0.6748 0.6639 0.7250", "Sc": "0.9987 0.1632 0.2277; 0.1617 0.4097 0.2271; 0.9948 0.4945 0.9713; 0.1587 0.7523 0.9727; 0.1607 0.9222 0.2259; 0.1541 0.7484 0.4748; 0.1626 0.9251 0.7216; 0.3367 0.0048 0.9756; 0.5047 0.2523 0.9772; 0.3429 0.0067 0.4722; 0.3314 0.1754 0.7229; 0.5104 0.4176 0.7223; 0.3309 0.4934 0.9732; 0.5047 0.7501 0.9707; 0.3327 0.6670 0.2258; 0.3305 0.4927 0.4760; 0.5082 0.7546 0.4797; 0.3300 0.6663 0.7233; 0.6757 0.0016 0.9749; 0.6681 0.1648 0.2339; 0.8255 0.4159 0.2285; 0.8373 0.7480 0.9729; 0.6686 0.6622 0.2271; 0.8370 0.9179 0.7168", "N": "0.9864 0.9958 0.2275; 0.1747 0.2389 0.2311; 0.9964 0.1677 0.4771; 0.1525 0.4127 0.4715; 0.9976 0.0167 0.7200; 0.1525 0.2561 0.7191; 0.9969 0.1693 0.9732; 0.1614 0.4044 0.9795; 0.9943 0.5062 0.2223; 0.1569 0.7499 0.2259; 0.9880 0.6567 0.4762; 0.1616 0.9242 0.4739; 0.9972 0.4968 0.7219; 0.1541 0.7495 0.7227; 0.9997 0.6615 0.9710; 0.1596 0.9267 0.9748; 0.3454 0.0062 0.2260; 0.4953 0.2533 0.2271; 0.3362 0.1793 0.4794; 0.5090 0.4125 0.4800; 0.3414 0.0012 0.7239; 0.5126 0.2473 0.7296; 0.3255 0.1751 0.9698; 0.5078 0.4209 0.9700; 0.3358 0.4935 0.2268; 0.5015 0.7578 0.2263; 0.3317 0.6667 0.4764; 0.5153 0.9245 0.4793; 0.3237 0.4926 0.7237; 0.5108 0.7517 0.7247; 0.3307 0.6664 0.9733; 0.5054 0.9188 0.9715; 0.6721 0.9910 0.2268; 0.8340 0.2499 0.2316; 0.6693 0.1661 0.4784; 0.8316 0.4135 0.4783; 0.6674 0.0061 0.7248; 0.8307 0.2531 0.7219; 0.6774 0.1702 0.9820; 0.8234 0.4098 0.9748; 0.6524 0.4926 0.2304; 0.8408 0.7508 0.2254; 0.6746 0.6606 0.4734; 0.8357 0.9132 0.4740; 0.6799 0.5048 0.7220; 0.8350 0.7427 0.7227; 0.6701 0.6556 0.9796; 0.8461 0.9188 0.9690"}}, "notes_on_the_results": {"doubts": ["In r²SCAN and LDA no saddle was found near the free path's top, so it has no value there."]}, "run_times": ["one route's r²SCAN+rVV10 relaxations and elastic bands in our DFT code, with starts and steps from PET-MAD (96 atoms): 809 s on 4 vCPUs (AMD EPYC).", "a search for paths with PET-MAD, and its r²SCAN+rVV10 saddles in our DFT code (96 atoms): 2,896 s on 8 vCPUs (AMD EPYC).", "a search for paths with PET-MAD, and its r²SCAN+rVV10 saddles in our DFT code (96 atoms): 5,550 s on 16 vCPUs (AMD EPYC).", "r²SCAN+rVV10 single points in our DFT code, with a search for lower electronic states and Bader charges (96 atoms): 750 s on 16 vCPUs (Intel Xeon).", "the phases, bands and saddle relaxed again in r²SCAN, in our DFT code, with steps from PET-MAD (96 atoms): 664 s on 8 vCPUs (AMD EPYC).", "r²SCAN single points in our DFT code, with a search for lower electronic states (96 atoms): 180 s on 16 vCPUs (AMD EPYC).", "the phases, bands and saddle relaxed again in PBEsol, in our DFT code, with steps from PET-MAD (96 atoms): 481 s on 8 vCPUs (AMD EPYC).", "PBEsol single points in our DFT code, with a search for lower electronic states (96 atoms): 50 s on 16 vCPUs (AMD EPYC).", "the phases, bands and saddle relaxed again in LDA, in our DFT code, with steps from PET-MAD (96 atoms): 781 s on 8 vCPUs (AMD EPYC).", "LDA single points in our DFT code, with a search for lower electronic states (96 atoms): 43 s on 16 vCPUs (AMD EPYC).", "HSE06 single points in our DFT code, with a search for lower electronic states (96 atoms): 50 s on one H100.", "r²SCAN+rVV10 single points in our DFT code, with a search for lower electronic states and Berry phases (96 atoms): 474 s on 8 vCPUs (AMD EPYC).", "r²SCAN single points in our DFT code, with a search for lower electronic states and Berry phases (96 atoms): 381 s on 16 vCPUs (AMD EPYC).", "PBEsol single points in our DFT code, with a search for lower electronic states and Berry phases (96 atoms): 89 s on 16 vCPUs (AMD EPYC).", "LDA single points in our DFT code, with a search for lower electronic states and Berry phases (96 atoms): 68 s on 16 vCPUs (AMD EPYC)."]}